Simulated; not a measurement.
{"formula": "BaYCuS3", "space_group": "P2_1/m", "property": "spin–orbit splittings at the band edges", "method": {"name": "r²SCAN with spin–orbit coupling", "program": "dft", "known_error": "In our tests on 11 semiconductors with no atom heavier than tellurium, r²SCAN's split-off energies were typically 5% under the measured ones (in Carrier and Wei, arXiv:cond-mat/0403409), while its gaps are usually too narrow, and its spin splittings have had only one test against measurement (Sakano et al., arXiv:1205.3005)."}, "notes": ["The bands, and so the gap, were made self-consistent with spin–orbit coupling, with no atom moved.", "The crystal has an inversion, which with time reversal keeps every level twofold, so no band's spins are split.", "The remaining notes are on the crystal's structure and ground state.", "r²SCAN puts Cu's and Ag's filled d levels too high, so such a compound's gap is typically 0.6 to 1.1 eV too narrow, and can close."], "structure": {"cell": {"a": 8.549, "b": 3.998, "c": 8.855, "beta": 105.57}, "sites": [["Ba", "2e", 0.1936, 0.25, 0.2427], ["Y", "2e", 0.6731, 0.25, 0.1632], ["Cu", "2e", 0.083, 0.25, 0.5925], ["S", "2e", 0.1141, 0.25, 0.8621], ["S", "2e", 0.5502, 0.25, 0.8381], ["S", "2e", 0.7966, 0.25, 0.4774]], "relaxed_in": "r²SCAN", "starting_structure": "a calculated one from the Open Quantum Materials Database"}, "values": {"r²SCAN_gap_without_the_coupling_eV": 0.97, "r²SCAN_gap_with_the_coupling_eV": 0.96, "valence_top_at": "Γ", "conduction_bottom_at": "Γ", "valence_spin_splitting_meV": 0, "valence_spin_splitting_coefficient_α_eV_Å": 0, "conduction_spin_splitting_meV": 0, "conduction_spin_splitting_coefficient_α_eV_Å": 0}, "ground_state": {"method": "r²SCAN", "program": "dft", "energy_above_hull_meV_per_atom": 35, "magnetic_order": "none"}, "notes_on_the_results": {"notes": ["Without the coupling, neither edge is a threefold level that lies clear of the other bands, so no split-off energy is given.", "The remaining notes are on the crystal's structure and ground state.", "The crystal lies 35 meV per atom above another structure of this formula, one from the Materials Project in space group Cmcm."]}, "run_times": {"this_property": ["r²SCAN+SOC single point with band energies (12 atoms, 48 k-points, with a search for the band edges over many further k-points): 18 s on 16 vCPUs (AMD EPYC)."]}}